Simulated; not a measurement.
{"material": "A free film of monoclinic (P2₁/c) ZrO2 with (011) faces, 8 layers of cations thick, at its crystal's own lattice, with 3 × (HCl taken up) on each face of the cell", "series": ["A free film of monoclinic (P2₁/c) ZrO2 with (011) faces, 8 layers of cations thick, at its crystal's own lattice, with both faces ended alike. What changes is the ending.", "A free film of a compound in the phase monoclinic (P2₁/c) with (011) faces, 8 layers of cations thick, at its crystal's own lattice, with 3 × (HCl taken up) on each face of the cell. What changes is the compound.", "A free film of monoclinic (P2₁/c) ZrO2 with (011) faces, 8 layers of cations thick, at its crystal's own lattice, with n × (HCl taken up) on each face of the cell. What changes is the number n.", "A free film of ZrO2 with faces that come from the fluorite cube's {110}, 8 layers of cations thick, at its crystal's own lattice, with 3 × (HCl taken up) on each face of the cell. What changes is the phase and its face."], "method": "Plane-wave PAW DFT in VASP 6.6.1, with static nuclei and a 600 eV cutoff, on a neutral periodic film of Zr16O32Cl6H6 with 14 Å of vacuum and a dipole correction. It was cut from the crystal's r²SCAN+rVV10 structure (indexed on a cell of 5.130, 5.234 and 5.291 Å at 90.0°, 99.1° and 90.0°), with a face of 5.130 × 7.442 Å at 83.5°. Energies are on a 3×1 k-mesh that is shifted off Γ. Levels are on a 2×2 one with Γ, which can miss a band's edge, and so are HSE06's energies, as differences from r²SCAN+rVV10's. One-shot HSE06 is HSE06's energy and levels on r²SCAN+rVV10's orbitals, without self-consistency. There is no vibrational energy, substrate or electrode. The learned potential PET-MAD, with an electrostatic term of ours, relaxed 567 arrangements of a face on 1 cut of the crystal, with the inside held, and then 48 whole films. It also relaxed 2 starts made from the forms that like films take at another thickness or strain, in a smaller cell or in a like compound. With steps from PET-MAD, r²SCAN+rVV10 relaxed 3 structures, and this is the lowest that keeps the phase. The others ended +0.14 and +0.16 eV from it. No larger cell was searched, and no other phase unless this film or a like one fell into it. Every atom was free, with no symmetry. The other functionals' values are single points on that structure and on its crystal's. By our own marks, a film keeps its phase if at most a twentieth of its middle layers' bonds break, as few are new, and as vectors they lie within 0.42 Å of the crystal's on average. A bond that moves by over 1.2 Å counts as broken.", "known_errors": ["We have no measured energy for this sort of ending.", "The crystals' ionisation energies in HSE06, one-shot or self-consistent, against 9 from photoemission on oxides and GaN: 7% off on average (our mark is 10%), and 3 are too large in size; the changes between them are 71% off (mark 50%), and 24 of 27 go the right way. This missed our marks.", "A search with twice the effort, from another seed, found a lower form, by over 0.02 J/m², in 3 of 34 films with an ending or moved ions that keep their phase. The largest gain was 0.09 J/m², or 8% of their mean surface energy.", "The records give the forms so found, but a film with no such start may have missed as much.", "With hydrogen on the faces, the levels depend on which of several nearly tied arrangements is lowest. In 33 of our first 94 watered films with several forms, those within 0.1 eV of each other differed by over 0.5 eV in the vacuum's step, and by up to 1.9 eV, or 30% of an ionisation energy.", "In PBEsol, Quantum ESPRESSO's energies for each area differ from VASP's by 1.1% on average, in 82 of our bare films.", "On average over the 319 of our bare ZrO2 films that had both, one-shot HSE06 differs from self-consistent HSE06 by 0.2% in the energy for each area, +0.05 eV (+0.6%) in the ionisation energy and +0.12 eV (+2.4%) in the gap."], "thickness_at_the_crystal's_density_nm": 1.48, "r²SCAN+rVV10_phase": "Of the 78 bonds that its middle has as cut, it has broken 0, and it has made 0 new. As vectors they lie 0.12 Å from the crystal's. The coordination there is 6.6. So it keeps its phase.", "energies": {"about": "The film's energy over that of its crystal and the gases, for the area of its two faces, so it's their mean. The cell takes up 6 HCl, as free molecules at 0 K.", "surface_energy_J_per_m2": {"r²SCAN+rVV10": -0.326, "r²SCAN": -0.297, "PBEsol": -0.341, "LDA": -0.597, "one-shot HSE06": -0.22}, "the_compound's_usual_phase": "monoclinic (P2₁/c)", "the_film's_energy_over_that_phase's_crystal_and_the_gases_meV_per_cation": {"r²SCAN+rVV10": -96.6, "r²SCAN": -87.9, "PBEsol": -100.8, "LDA": -176.8, "one-shot HSE06": -65.1}, "coverage": "7.91 × (HCl taken up) per nm²", "energy_of_the_change_from_the_bare_film_eV": {"for": "each (HCl taken up)", "r²SCAN+rVV10": -1.679, "r²SCAN": -1.489, "PBEsol": -1.445, "LDA": -1.805, "one-shot HSE06": -1.347, "methods_agree_on_the_sign": "yes"}}, "r²SCAN+rVV10_stress": {"about": "The film's stress beyond its crystal's, as the mean of its two faces. It's positive where a face would shrink, and x is along the cell's first axis.", "surface_stress_N_per_m": {"xx": -2.76, "yy": -0.22, "xy": 1.34}}, "levels_eV": {"the_top's_vacuum_over_the_bottom's": {"r²SCAN+rVV10": 0.0, "r²SCAN": 0.0, "PBEsol": 0.0, "LDA": 0.0}, "about_the_edges": "Against the vacuum beside each face. The film's own edges are its last filled and first empty levels, wherever in the film they lie. The crystal's edges are those of the bulk, placed by the mean potential at the middle layers' cations, so they leave out surface states and confinement.", "the_film's_own_edges": {"r²SCAN+rVV10": {"top": {"ionisation_energy": 7.26, "electron_affinity": 3.76}, "bottom": {"ionisation_energy": 7.26, "electron_affinity": 3.76}, "gap": 3.5}, "one-shot HSE06": {"top": {"ionisation_energy": 7.9, "electron_affinity": 3.31}, "bottom": {"ionisation_energy": 7.9, "electron_affinity": 3.31}, "gap": 4.59}}, "the_crystal's_edges": {"r²SCAN+rVV10": {"top": {"ionisation_energy": 8.01, "electron_affinity": 3.87}, "bottom": {"ionisation_energy": 8.02, "electron_affinity": 3.87}, "gap": 4.15}, "one-shot HSE06": {"top": {"ionisation_energy": 8.74, "electron_affinity": 3.43}, "bottom": {"ionisation_energy": 8.75, "electron_affinity": 3.44}, "gap": 5.31}}, "change_in_the_crystal's_ionisation_energy_from_the_bare_film_as_the_faces'_mean": {"r²SCAN+rVV10": 1.73, "one-shot HSE06": 1.72, "methods_agree_on_the_sign": "yes"}}, "r²SCAN+rVV10_structure": {"about": "Coordinations are Hoppe's effective ones, with their weighted bond lengths. An anion's charge is Bader's, with its hydrogens'. A face's anions are those down to 1.2 Å under its outer layer of cations.", "space_group_within_0.05_A": "P-1", "its_cut_leaves_two_like_faces": true, "the_crystal": {"coordination": 6.7, "bond_A": 2.143, "bader_charge_e": 2.67, "anions": ["4 O on 3 cations at 2.10 Å, -1.31 e", "4 O on 4 cations at 2.21 Å, -1.36 e"]}, "layers_of_cations_from_the_top": {"coordination": [6.6, 6.6, 6.6, 6.7, 6.7, 6.6, 6.6, 6.6], "bond_A": [2.241, 2.156, 2.14, 2.138, 2.138, 2.14, 2.156, 2.241], "bader_charge_e": [2.63, 2.65, 2.67, 2.67, 2.67, 2.67, 2.65, 2.63]}, "spacings_between_them_A": [1.642, 2.09, 1.601, 2.135, 1.601, 2.091, 1.641], "their_changes_from_the_crystal's_percent": [5.8, -2.6, 3.2, -0.5, 3.2, -2.6, 5.8], "each_face's_anions_and_any_foreign_ones_inside": {"top": ["2 Cl on 1 cation at 2.52 Å, -0.67 e", "1 Cl on 2 cations at 2.54 Å, -0.66 e", "3 O on 3 cations at 2.10 Å, -1.30 e", "1 OH on 3 cations at 2.25 Å, -0.71 e", "1 OH2 on 1 cation at 2.27 Å, +0.03 e"], "bottom": ["2 Cl on 1 cation at 2.52 Å, -0.67 e", "1 Cl on 2 cations at 2.54 Å, -0.66 e", "3 O on 3 cations at 2.10 Å, -1.30 e", "1 OH on 3 cations at 2.25 Å, -0.71 e", "1 OH2 on 1 cation at 2.27 Å, +0.03 e"]}, "cell_A": [[5.13, 0.0, 0.0], [0.84, 7.395, 0.0], [0.0, 0.0, 32.4]], "fractional_positions": {"H": "0.7507 0.8486 0.7843; 0.8133 0.6575 0.7636; 0.0119 0.0887 0.7277; 0.9207 0.4219 0.2723; 0.1197 0.8533 0.2364; 0.1826 0.6623 0.2157", "Cl": "0.7477 0.3733 0.7697; 0.3257 0.0117 0.7621; 0.2331 0.5121 0.7249; 0.7005 0.9994 0.2751; 0.6074 0.4995 0.2379; 0.1860 0.1373 0.2302", "O": "0.8106 0.7887 0.7591; 0.8864 0.0980 0.7042; 0.7477 0.6322 0.6891; 0.4303 0.1508 0.6753; 0.2813 0.8337 0.6690; 0.9224 0.3507 0.6457; 0.8250 0.8880 0.6390; 0.4286 0.4702 0.6373; 0.3390 0.0132 0.5936; 0.9491 0.6147 0.5899; 0.8597 0.1420 0.5834; 0.4837 0.6626 0.5625; 0.3632 0.3394 0.5542; 0.9962 0.8625 0.5308; 0.8983 0.3886 0.5252; 0.5173 0.9880 0.5198; 0.4154 0.5228 0.4802; 0.0344 0.1221 0.4747; 0.9365 0.6483 0.4692; 0.5695 0.1714 0.4458; 0.4490 0.8482 0.4375; 0.0730 0.3688 0.4166; 0.9836 0.8960 0.4101; 0.5937 0.4976 0.4064; 0.5042 0.0405 0.3627; 0.1077 0.6227 0.3610; 0.0104 0.1600 0.3543; 0.6516 0.6770 0.3310; 0.5024 0.3599 0.3247; 0.1854 0.8784 0.3109; 0.0462 0.4126 0.2958; 0.1223 0.7221 0.2409", "Zr": "0.5984 0.8958 0.7010; 0.6407 0.3613 0.6941; 0.0748 0.6248 0.6516; 0.1058 0.0822 0.6421; 0.6722 0.4142 0.5881; 0.6921 0.8751 0.5766; 0.1615 0.1298 0.5373; 0.1713 0.5873 0.5285; 0.7614 0.9234 0.4714; 0.7711 0.3810 0.4627; 0.2406 0.6357 0.4233; 0.2606 0.0965 0.4119; 0.8269 0.4285 0.3578; 0.8580 0.8859 0.3484; 0.2921 0.1493 0.3059; 0.3343 0.6148 0.2990"}}, "run_times": ["a crystal's r²SCAN+rVV10 relaxation in VASP, with steps from PET-MAD (12 atoms): 274 s on 16 vCPUs (AMD EPYC).", "a search of the faces with the learned potential PET-MAD, 5 runs (48 to 60 atoms): 86 to 415 s each on 16 vCPUs (AMD EPYC, Intel Xeon).", "a film's r²SCAN+rVV10 relaxation in VASP, with steps from PET-MAD, 4 runs (48 to 60 atoms): 517 to 1,743 s each on 16 vCPUs (AMD EPYC, Intel Xeon).", "relaxations with the learned potential PET-MAD, 4 runs (48 to 60 atoms): 33 to 54 s each on 8 vCPUs (AMD EPYC, Intel Xeon).", "a film's single points in VASP, in r²SCAN+rVV10, r²SCAN, PBEsol and the LDA, with Bader's charges by critic2, 2 runs (48 to 60 atoms): 1,017 to 1,199 s each on 16 vCPUs (AMD EPYC).", "a film's one-shot HSE06 single point in VASP, after one in r²SCAN+rVV10, 2 runs (48 to 60 atoms): 877 to 1,201 s each on 16 vCPUs (AMD EPYC, Intel Xeon).", "a crystal's single points in VASP, in r²SCAN+rVV10, r²SCAN, PBEsol and the LDA, with Bader's charges by critic2 (12 atoms): 224 s on 8 vCPUs (AMD EPYC).", "a crystal's one-shot HSE06 single point in VASP, after one in r²SCAN+rVV10, 2 runs (12 atoms): 176 to 197 s each on 8 vCPUs (AMD EPYC).", "a crystal's single points in VASP, in r²SCAN+rVV10, r²SCAN, PBEsol and the LDA, with Bader's charges by critic2 (12 atoms): 179 s on 16 vCPUs (AMD EPYC).", "a film's HSE06 single point in VASP, after one in r²SCAN+rVV10 (48 atoms): 4,345 s on 32 vCPUs (AMD EPYC).", "a crystal's HSE06 single point in VASP, after one in r²SCAN+rVV10 (12 atoms): 1,175 s on 32 vCPUs (AMD EPYC).", "a molecule's r²SCAN+rVV10 relaxation in VASP, and its single points in the other functionals (2 atoms): 239 s on 16 vCPUs (AMD EPYC)."]}